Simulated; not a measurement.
{"formula": "Hf3ZrCo2", "space_group": "Fmm2", "property": "altermagnetism and spin splitting", "method": {"name": "r²SCAN", "program": "dft", "known_error": "Its classing of a given order agreed with a second analysis for all 137 antiferromagnets in our tests, so it is as sure as the calculated order and structure."}, "notes": ["The values leave out spin–orbit coupling.", "The remaining notes are on the crystal's structure and ground state.", "r²SCAN puts the magnetic metals Cr, Fe and Co too low in energy beside many of their compounds, so one that has been made can seem unstable, most of all where that element is among its competing phases.", "r²SCAN can give a metal moments that are too large, or that the real one lacks, and can choose the wrong order."], "structure": {"cell": {"a": 5.549, "b": 8.88, "c": 8.816}, "sites": [["Hf", "4a", 0, 0, 0], ["Hf", "8c", 0, 0.1761, 0.3245], ["Zr", "4a", 0, 0, 0.6495], ["Co", "8b", 0.25, 0.25, 0.0736]], "relaxed_in": "r²SCAN", "starting_structure": "a calculated one from the Open Quantum Materials Database"}, "values": {"is_altermagnet": false, "largest_spin_moment_within_a_sphere_μB": 0.77, "best_other_order_less_best_altermagnet_meV_per_magnetic_atom": -23}, "ground_state": {"method": "r²SCAN", "program": "dft", "energy_above_hull_meV_per_atom": 84, "magnetic_order": "antiferromagnetic"}, "notes_on_the_results": {"notes": ["In the calculated order, spins are opposed in all of the Co–Co pairs at 2.77 Å. The real crystal's pattern can be another.", "It isn't an altermagnet, since a translation takes one spin's atoms to the other's, which makes the two spins' bands the same at every k-point. Of the orders that were searched, the best altermagnet lies 23 meV per Co higher. That compares the best order of each sort on the structure and k-points of the search's rougher runs, and so leaves out what each gains by relaxing.", "The remaining notes are on the crystal's structure and ground state.", "Another structure of this formula, one from Alexandria in space group Pmc2_1, lies 15 meV per atom below the crystal."]}}